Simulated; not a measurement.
{"formula": "NaSb", "space_group": "P2_1/c", "property": "relaxed structure and ground state", "method": {"name": "r²SCAN+D4", "program": "dft", "in_general": "The crystal is relaxed with density functional theory in a plane-wave PAW code, using r²SCAN+D4, with spin. That is r²SCAN, a meta-GGA functional, with the D4 correction for dispersion forces. DFT starts from a learned potential's guess (PET-MAD or PET-OMat) where that lies near the starting structure, and from the starting structure too where the guess goes far. A few collinear magnetic orders are tried wherever a moment survives, and the relaxation keeps the starting symmetry unless such an order lowers it. All this is at 0 K, for perfectly ordered crystals, without zero-point energy, spin–orbit coupling or a Hubbard U. D4 adds an attraction between pairs of atoms, whose strength goes by their elements, their numbers of neighbours and their estimated charges, and a term for triples. For many elements the pairs' strength can change abruptly with the number of neighbours, which put steps of up to 40 meV per atom in the energies of their measured crystals as we scaled the cells. Such steps turned up with Be, Na, Mg, K, Ca, Cr, Mn, Fe, Co, Ni, Rb, Sr, Tc, Ru, Pd, In, Sn, Cs, Ba, Eu, Re, Os, Tl and Pb, though seldom with some of them. Smaller ones, of up to about 7 meV per atom, also turned up with some of the other elements, most often Mo and W."}, "notes": ["The dispersion term of r²SCAN+D4 can change abruptly with an atom's number of neighbours. As we scaled measured crystals' cells, this put steps of up to 18 meV per atom in the energies of some with Na. We didn't check this crystal or its elements' references for such a step. One could make its cell and energy wrong."], "structure": {"cell": {"a": 6.746, "b": 6.312, "c": 12.401, "beta": 117.06}, "sites": [["Na", "4e", 0.2297, 0.1001, 0.3265], ["Na", "4e", 0.233, 0.663, 0.5407], ["Sb", "4e", 0.2919, 0.1624, 0.6043], ["Sb", "4e", 0.3052, 0.5979, 0.2965]], "relaxed_in": "r²SCAN+D4", "starting_structure": "a measured one from the Crystallography Open Database", "before_relaxation": {"space_group": "P2_1/c", "cell": {"a": 6.8, "b": 6.34, "c": 12.48, "beta": 117.6}, "sites": [["Na", "4e", 0.2108, 0.1108, 0.3251], ["Na", "4e", 0.2179, 0.6725, 0.5409], ["Sb", "4e", 0.2932, 0.1599, 0.6051], ["Sb", "4e", 0.3076, 0.6006, 0.2954]]}}, "values": {"volume_Å3_per_atom": 29.39, "density_g_per_cm3": 4.09, "formation_energy_eV_per_atom": -0.435, "band_gap_eV": 0.71, "least_direct_gap_eV": 0.88, "magnetic_order": "none"}, "measured": ["Measured at an unlisted temperature: a = 6.800 Å, b = 6.340 Å, c = 12.480 Å and β = 117.60° (Wyckoff, Crystal Structures, volume 1, 1963; COD 9008950). The relaxed volume is 1.4% smaller. In the measured cell, the relaxed fractional coordinates put every atom within 0.14 Å of its measured place."], "notes_on_the_results": {"notes": ["Relaxed NaSb: space group P2_1/c, 16 atoms in the primitive cell, 29.39 Å³ per atom, 4.09 g/cm³", "Neighbours: Na1 has 6 Sb at 3.22 to 3.37 Å and 3 Na (1 at 3.56, 1 at 3.82 and 1 at 3.92 Å). Na2 has 6 Sb at 3.23 to 3.35 Å and 4 Na at 3.50 to 3.92 Å. Sb1 has 2 Sb at 2.85 and 2.86 Å (106° apart) and 6 Na at 3.23 to 3.37 Å. Sb2 has 2 Sb at 2.85 and 2.86 Å (109° apart) and 6 Na at 3.22 to 3.34 Å.", "DFT ends in this structure both from the starting structure and from a learned potential's guess.", "Formation energy: −0.435 eV per atom, from bcc Na (space group Im-3m) and rhombohedral Sb (space group R-3m).", "Magnetism: no moments survive from a start with parallel spins.", "Band gap (r²SCAN+D4): 0.71 eV, indirect, from a point near k = (0.45, 0.39, 0.03) to a point near k = (0.26, 0, −0.06). The least direct gap is 0.88 eV, at a point near k = (0.25, 0, 0.04). Here k is in the reciprocal axes of the conventional cell."]}, "run_times": {"this_calculation": ["r²SCAN+D4 single point, 2 runs (16 atoms, spin-polarised): 25 s (18 k-points) and 28 s (24 k-points) on 4 vCPUs (AMD EPYC).", "r²SCAN+D4 single point (16 atoms, 90 k-points): 9 s on 16 vCPUs (Intel Xeon).", "r²SCAN+D4 relaxation, 2 runs (16 atoms, 5 steps): 14 s (48 k-points) and 14 s (18 k-points) on 16 vCPUs (Intel Xeon).", "r²SCAN+D4 single point with band energies, 3 runs (16 atoms, 48 k-points): from 11 s (bands at 49 k-points) to 40 s (bands at 65 k-points) on 16 vCPUs, summing to 63 s.", "r²SCAN+D4 single point with band energies (16 atoms, 48 k-points, bands at 10 k-points): 34 s on 4 vCPUs (AMD EPYC).", "Together these used 32 vCPU-minutes."]}}